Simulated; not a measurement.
{"formula": "CuInSeS", "space_group": "Cc", "property": "point defect", "of": {"defect": "interstitial H"}, "method": {"name": "r²SCAN supercell at one k-point, searched from several starting structures in PBEsol, corrected for its size, and set against HSE06's band edges", "program": "VASP 6.6.1, with our DFT code for the band edges and the permittivity, and pydefect 0.10.1 for the correction", "known_error": "Hydrogen's levels were 0.07 eV from measured ones on average in eight semiconductors; formation energies were 0.5 eV off for Schottky and Frenkel pairs, nearly all in halides, and a like calculation of neutral oxygen vacancies was 0.8 eV off."}, "notes": ["H₂ is taken as no richer than at 1000 K and 1 bar, and all else is at 0 K. Steam and hydrogen's other gaseous compounds are counted only as solids at 0 K, so in a crystal that hydrogen reduces easily the true formation energy is higher.", "The remaining notes are on the crystal's structure and ground state.", "r²SCAN puts Cu's and Ag's filled d levels too high, so such a compound's gap is typically 0.6 to 1.1 eV too narrow, and can close."], "caution": "Some of these results are doubtful; see the notes after them.", "values": {"host_band_gap_eV": 1.0, "stable_charges": [1, 0], "transition_levels": [{"charges": "+1/0", "above_valence_band_eV": 0.99, "below_conduction_band_eV": 0.01, "kind": "shallow donor"}], "formation_energy_with_fermi_level_at_valence_band_top_eV": {"+1": 0.88, "0": 1.88, "-1": 3.0}, "formation_energy_with_fermi_level_in_mid_gap_eV": 1.38, "growth_for_these_energies": {"favours_the_defect": "most", "chemical_potentials_from_elements_at_0_K_eV": {"H": -0.71}, "in_equilibrium_with": ["H₂ gas at 1000 K and 1 bar"]}}, "structure": {"cell": {"a": 8.006, "b": 8.007, "c": 6.958, "beta": 125.06}, "sites": [["Cu", "4a", 0, 0.1088, 0], ["In", "4a", 0.0193, 0.3709, 0.4992], ["Se", "4a", 0.3713, 0.1419, 0.2489], ["S", "4a", 0.401, 0.3873, 0.7497]], "relaxed_in": "r²SCAN", "starting_structure": "a calculated one from the Open Quantum Materials Database"}, "ground_state": {"method": "r²SCAN", "program": "our DFT code", "energy_above_hull_meV_per_atom": 2, "magnetic_order": "none"}, "notes_on_the_results": {"notes": ["Charges from +1 to −1 were calculated, in a supercell of 48 atoms whose images lie 10.6 Å apart. There, at one mean-value k-point, away from Γ, VASP relaxed twelve defect structures with PBEsol, and then, with r²SCAN, the best at each charge that the defect held. A relaxation stops, often at its first step in the second functional, once it is predicted to gain under 4 meV more in the first or 8 meV in the second, and that gain is counted. One that runs out of steps may have up to 50 meV left. The size correction (after Kumagai and Oba) uses a static permittivity of 11.5 to 12.0 by axis, from our DFT code's perturbation theory with r²SCAN. That functional gives this crystal a direct gap of only 0.25 eV, so the permittivity is a rough one, from a coarse k-mesh that avoids the points of high symmetry.", "Aligned by the mean electrostatic potential, HSE06's valence-band top lies 0.63 eV below r²SCAN's, and its conduction-band bottom 0.11 eV above r²SCAN's, whose gap is 0.26 eV with the supercell's settings. Unless it is said below, a deep level stays put while those edges move, so its depth changes by that edge's shift.", "The level (+1/0) is shallow: no deeper state of its electron was found by a search that began in PBEsol, and a hydrogen-like model with a calculated band mass of 0.1 free-electron masses binds it by under 0.01 eV. No negative state was found to be stable in the gap (though the crossing (+1/−1) lies only 0.05 eV inside the conduction band).", "At a charge of +1, it has 1 S at 1.39 Å, and one Cu atom has moved 0.8 Å away from it.", "At a charge of −1 it or the atoms near it can rearrange, but the best such structure that was found misses being stable by 0.12 eV where it comes nearest: it has 2 In at 1.92 to 1.99 Å.", "Only its likeliest places were calculated, so a lower one may have been missed. With so narrow a gap in r²SCAN the bands are far from parabolic, so the band mass is rough, and so is a shallow level's depth. Only the nearest neighbours are listed, so longer bonds may be left out."]}, "run_times": {"this_property": ["Our DFT code, r²SCAN single point (8 atoms, 60 k-points): 11 s on 4 vCPUs (AMD EPYC).", "Our DFT code, HSE06 single point with band energies (8 atoms, 75 k-points, bands at 1 k-point): 77 s on 16 vCPUs (AMD EPYC).", "Our DFT code, r²SCAN single point with band energies (8 atoms, 5×5×5 k-mesh, bands at 4 k-points): 16 s on 4 vCPUs (AMD EPYC).", "Our DFT code, r²SCAN DFPT permittivity and Born charges with their ground state (8 atoms, 48 k-points): 2.9 min on 16 vCPUs (AMD EPYC).", "Our DFT code, r²SCAN DFPT Γ-point phonons with their ground state (8 atoms, 48 k-points): 13 min on 16 vCPUs (AMD EPYC).", "pydefect, finite-size charge corrections, 14 runs: 2 to 3 s each on 4 vCPUs (AMD EPYC), summing to 29 s.", "Its runs, timed or not, include those on the perfect crystal, and any on an element, but not those behind its hull of competing phases."]}}